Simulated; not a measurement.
{"material": "amorphous SiO₂/largely crystalline HfO₂ with an oxide layer of 75% Ac and 25% Pb", "family": "dipole layers between amorphous silica and largely crystalline hafnia", "design": {"dopant": "Pb", "codopant": "Ac", "share": 75}, "added_cations_1e14_per_cm2": {"Ac": 5.44, "Pb": 1.81}, "method": "Learned potentials made this structure. NEP89 quenched the two films, and PET-MAD relaxed them, and then, with every mass set to 25 u, melted the middle of the stack at 5000 K, held it at 3200 K for 4.5 ps, cooled it to 1400 K in 9 ps and then to 100 K, and relaxed it. r²SCAN at 500 eV (PAW, Γ point, dipole correction) then relaxed it for up to 12 steps, towards 0.12 eV/Å. Atoms tagged 0 stayed where the potentials put them, and those tagged 2 moved as one body. The undoped stacks' and crystalline oxides' values were calculated beforehand in the DFT code, with the same PAW files. A threshold shift is the vacuum step of a blank, which is the same stack with a layer of HfO₂, less this stack's.", "check_against_measurements": "This method missed its check: for six elements, differences between mean shifts were 0.32 V off, where 0.25 was allowed and predicting no change gives 0.44. That supports a large change's direction, and not its size. The other quantities are unchecked. No measured shift was compared for Ac. No measured shift was compared for Pb.", "limits": "There is no silicon channel, gate metal or fixed charge, and the layer was put at the interface by hand. The potentials have no explicit long-range electrostatics. PET-MAD's energies favour large dipoles more than r²SCAN's do, so it probably exaggerates differences between layers. The slab's free faces can set its gap. The melt's height is fixed by an assumed volume for each oxide, which the added thickness mostly repeats.", "note": "This is one small glass. Its step scatters from glass to glass by 0.6 to 1.2 V, depending on the layer, so only the mean of many is a prediction. A state's shares are as the DFT code divides it among the atoms, and another division would give other shares.", "zero_of_the_shifts": "The blank only adds HfO₂ to HfO₂, which should shift nothing, yet its vacuum step lies 0.26 ± 0.05 V from that of the stack with no layer, for an unknown cause. So the zero of these shifts is unsure by about that much, and those from the blank were mostly more negative than the measured ones.", "threshold_shift_of_all_cells_V": {"mean": -0.815, "standard_error": 0.072, "cells": 127, "mean_from_the_stack_with_no_layer": -0.549}, "r2SCAN": {"vacuum_step_hafnia_less_silica_eV": -0.98, "slab_gap_eV": 4.174, "highest_filled_state_shares": {"Si": 0.01, "O": 0.77, "Hf": 0.03, "Ac": 0.02, "Pb": 0.18}, "lowest_empty_state_shares": {"Si": 0.0, "O": 0.4, "Hf": 0.6, "Ac": 0.0, "Pb": 0.0}, "threshold_shift_V": -1.112, "largest_force_left_eV_per_angstrom": 0.091, "dopants": {"Ac": {"effective_coordination_number": 5.79, "oxygen_bond_angstrom": 2.558, "share_of_its_oxygens_on_Si": 0.36, "share_of_its_oxygens_on_Hf": 0.61}, "Pb": {"effective_coordination_number": 5.33, "oxygen_bond_angstrom": 2.516, "share_of_its_oxygens_on_Si": 0.54, "share_of_its_oxygens_on_Hf": 0.38}}, "Si_O_Si_bridges": 44, "oxygens_on_one_Si": 8, "O_O_bonds": 0}, "structure_from_the_learned_potentials": {"cell_angstrom": [10.5, 10.5, 30.0], "elements": "Si O Si Si Si O O O O Si O O Si O O O O O Si O O Si O O Si Si O Si O Si O O O O Si O O Si O Si O O O Si Si O Si Si Si O Si O O O Si O O O O O O O O Si O O O O O Si O O O Hf Hf Hf Hf Hf Hf O Hf O Hf O O O O O Hf Hf O O O O Hf O O O Hf O O O O O Hf O O O O Hf Hf Hf Hf O O O O O O O O Hf O Hf O O O Hf O O O O Hf O O O O Hf O Hf O O Hf O O Ac Ac O O Ac O Ac O O O O Ac Pb O O O Ac Pb", "tags": "1111011000111011111000110010011000100100011110010011110001100100001101111212212111112121222112222111121212112122121122111121122111221122222212221111111111111111111", "positions_angstrom": [[9.62, 8.284, 11.859], [9.219, 9.831, 12.02], [6.893, 7.654, 12.203], [2.435, 7.592, 9.643], [8.864, 7.868, 6.52], [10.227, 1.762, 11.824], [1.963, 6.656, 10.91], [5.533, 2.681, 6.858], [7.373, 4.471, 6.218], [2.384, 2.802, 9.073], [3.14, 8.407, 12.615], [9.25, 3.865, 10.524], [5.441, 4.815, 11.908], [10.433, 10.126, 8.749], [4.574, 10.147, 10.846], [8.642, 1.045, 9.965], [9.562, 7.863, 10.292], [3.323, 1.754, 9.878], [8.14, 7.437, 9.589], [9.747, 3.645, 5.569], [7.304, 3.575, 8.662], [9.928, 2.061, 5.949], [6.16, 6.207, 12.442], [0.506, 8.033, 12.607], [4.35, 5.27, 8.978], [6.373, 3.944, 7.368], [2.434, 9.094, 10.301], [0.784, 9.171, 7.737], [3.167, 4.187, 8.858], [1.936, 7.293, 12.402], [0.68, 4.05, 12.398], [6.188, 0.344, 5.839], [8.029, 0.079, 7.684], [1.421, 7.861, 8.422], [0.102, 3.216, 11.178], [2.064, 2.247, 7.61], [4.922, 0.519, 8.192], [6.232, 2.061, 12.138], [10.311, 8.581, 6.6], [8.949, 4.845, 6.351], [3.718, 6.763, 9.057], [7.064, 5.983, 18.572], [8.493, 7.346, 12.618], [8.529, 4.484, 9.212], [4.706, 0.893, 9.8], [1.906, 10.106, 7.053], [2.13, 1.106, 6.477], [8.946, 0.838, 11.537], [5.07, 1.144, 6.692], [5.334, 5.141, 7.709], [3.167, 9.78, 11.622], [6.336, 8.723, 13.243], [5.819, 1.81, 10.572], [7.909, 5.859, 9.777], [7.746, 10.481, 6.079], [3.649, 1.097, 5.893], [9.071, 6.394, 5.845], [5.189, 4.99, 10.329], [6.624, 3.683, 12.204], [9.815, 1.931, 7.578], [0.899, 1.515, 5.478], [2.585, 0.478, 12.494], [9.45, 4.824, 7.908], [9.256, 0.728, 8.517], [8.181, 7.773, 8.005], [7.981, 8.925, 5.639], [2.09, 6.187, 13.55], [7.671, 1.309, 12.426], [8.751, 1.072, 5.362], [1.62, 5.934, 15.13], [6.992, 8.068, 10.603], [1.069, 3.005, 9.928], [1.771, 6.422, 21.01], [7.074, 9.162, 24.209], [6.364, 4.522, 17.156], [8.824, 6.578, 23.11], [5.321, 1.326, 23.108], [3.542, 5.202, 20.532], [5.322, 6.575, 23.111], [5.37, 9.182, 20.182], [7.295, 5.156, 20.412], [7.496, 9.003, 16.838], [8.825, 2.229, 19.011], [5.145, 5.948, 16.606], [1.82, 10.456, 24.579], [10.26, 3.154, 17.761], [0.077, 5.169, 22.631], [9.063, 3.796, 20.33], [0.073, 9.164, 24.21], [1.822, 6.576, 23.115], [0.069, 10.418, 22.626], [0.385, 5.97, 18.796], [1.84, 3.969, 20.148], [3.57, 10.413, 22.624], [0.073, 3.912, 24.212], [7.073, 2.439, 22.82], [1.82, 2.762, 24.635], [7.062, 3.461, 18.938], [9.131, 9.811, 17.641], [3.632, 1.095, 18.782], [8.829, 6.28, 20.967], [8.824, 8.013, 24.637], [7.052, 0.853, 18.983], [5.322, 10.454, 24.581], [7.068, 10.168, 20.565], [0.073, 7.694, 22.82], [10.299, 10.275, 16.006], [8.481, 1.271, 17.038], [8.82, 10.455, 24.585], [3.434, 10.301, 20.339], [8.824, 1.326, 23.11], [3.573, 9.162, 24.208], [0.099, 10.362, 20.553], [1.822, 8.016, 24.638], [5.275, 1.139, 20.946], [1.625, 9.026, 20.574], [7.074, 10.412, 22.624], [3.572, 7.688, 22.823], [9.786, 2.687, 14.533], [10.348, 0.74, 18.773], [1.792, 1.002, 20.954], [5.382, 2.085, 19.038], [0.072, 2.446, 22.817], [10.255, 1.846, 16.168], [2.26, 4.501, 15.527], [7.073, 7.689, 22.821], [8.819, 5.204, 24.582], [1.706, 7.56, 19.191], [8.728, 9.284, 19.751], [3.32, 6.338, 18.894], [5.322, 2.762, 24.634], [3.568, 5.161, 22.628], [0.166, 4.984, 20.535], [3.113, 9.002, 18.563], [7.07, 5.163, 22.626], [3.571, 2.439, 22.821], [5.32, 5.204, 24.584], [3.571, 3.911, 24.212], [8.824, 2.763, 24.637], [1.82, 1.328, 23.106], [5.433, 6.065, 20.93], [5.323, 8.013, 24.635], [7.072, 3.91, 24.21], [1.822, 5.205, 24.591], [1.826, 1.684, 16.057], [2.16, 9.659, 16.373], [2.439, 3.364, 17.775], [4.665, 9.171, 15.868], [2.281, 7.216, 15.891], [6.47, 10.351, 14.977], [5.284, 1.6, 13.348], [5.356, 7.863, 18.117], [5.144, 2.874, 17.109], [8.849, 1.123, 20.95], [7.732, 4.651, 15.796], [4.149, 4.365, 12.708], [8.945, 4.638, 13.757], [9.352, 6.459, 17.226], [10.496, 5.896, 15.187], [0.333, 8.544, 17.947], [4.486, 3.762, 19.604], [2.658, 2.714, 13.528], [4.503, 7.044, 14.699]]}, "structure_after_r2SCAN": {"cell_angstrom": [10.5, 10.5, 30.0], "elements": "Si O Si Si Si O O O O Si O O Si O O O O O Si O O Si O O Si Si O Si O Si O O O O Si O O Si O Si O O O Si Si O Si Si Si O Si O O O Si O O O O O O O O Si O O O O O Si O O O Hf Hf Hf Hf Hf Hf O Hf O Hf O O O O O Hf Hf O O O O Hf O O O Hf O O O O O Hf O O O O Hf Hf Hf Hf O O O O O O O O Hf O Hf O O O Hf O O O O Hf O O O O Hf O Hf O O Hf O O Ac Ac O O Ac O Ac O O O O Ac Pb O O O Ac Pb", "tags": "1111011000111011111000110010011000100100011110010011110001100100001101111212212111112121222112222111121212112122121122111121122111221122222212221111111111111111111", "positions_angstrom": [[9.651, 8.33, 11.836], [9.245, 9.866, 11.978], [6.922, 7.726, 12.175], [2.438, 7.587, 9.621], [8.864, 7.868, 6.52], [10.291, 1.73, 11.712], [1.916, 6.641, 10.848], [5.533, 2.681, 6.858], [7.373, 4.471, 6.218], [2.384, 2.802, 9.073], [3.199, 8.337, 12.488], [9.236, 3.854, 10.519], [5.484, 4.864, 11.881], [10.433, 10.126, 8.749], [4.61, 10.144, 10.81], [8.619, 1.063, 9.938], [9.59, 7.869, 10.274], [3.307, 1.75, 9.884], [8.162, 7.45, 9.588], [9.747, 3.645, 5.569], [7.304, 3.575, 8.662], [9.928, 2.061, 5.949], [6.276, 6.222, 12.384], [0.555, 8.093, 12.55], [4.35, 5.27, 8.978], [6.373, 3.944, 7.368], [2.475, 9.098, 10.236], [0.784, 9.171, 7.737], [3.167, 4.187, 8.858], [1.938, 7.284, 12.332], [0.697, 4.056, 12.32], [6.188, 0.344, 5.839], [8.029, 0.079, 7.684], [1.421, 7.861, 8.422], [0.118, 3.207, 11.122], [2.064, 2.247, 7.61], [4.922, 0.519, 8.192], [6.237, 2.086, 12.052], [10.311, 8.581, 6.6], [8.949, 4.845, 6.351], [3.718, 6.763, 9.057], [6.963, 5.705, 18.208], [8.518, 7.418, 12.596], [8.524, 4.488, 9.212], [4.702, 0.9, 9.785], [1.906, 10.106, 7.053], [2.13, 1.106, 6.477], [8.958, 0.864, 11.508], [5.07, 1.144, 6.692], [5.334, 5.141, 7.709], [3.204, 9.75, 11.571], [6.284, 8.766, 13.173], [5.821, 1.844, 10.485], [7.929, 5.87, 9.776], [7.746, 10.481, 6.079], [3.649, 1.097, 5.893], [9.071, 6.394, 5.845], [5.213, 5.01, 10.304], [6.642, 3.698, 12.114], [9.815, 1.931, 7.578], [0.899, 1.515, 5.478], [2.589, 0.405, 12.451], [9.45, 4.824, 7.908], [9.256, 0.728, 8.517], [8.181, 7.773, 8.005], [7.981, 8.925, 5.639], [2.102, 6.212, 13.49], [7.656, 1.322, 12.35], [8.751, 1.072, 5.362], [1.566, 5.899, 15.034], [7.015, 8.108, 10.562], [1.03, 3.04, 9.834], [1.7, 6.19, 20.576], [6.991, 8.918, 23.778], [6.277, 4.248, 16.804], [8.741, 6.333, 22.679], [5.238, 1.082, 22.676], [3.469, 4.932, 20.095], [5.239, 6.331, 22.68], [5.284, 8.953, 19.844], [7.226, 4.881, 20.011], [7.423, 8.751, 16.576], [8.693, 1.984, 18.621], [5.074, 5.635, 16.202], [1.738, 10.212, 24.148], [10.088, 2.903, 17.358], [-0.006, 4.925, 22.2], [9.0, 3.564, 19.897], [-0.01, 8.92, 23.779], [1.739, 6.332, 22.684], [-0.014, 10.174, 22.195], [0.382, 5.638, 18.321], [1.734, 3.703, 19.877], [3.487, 10.169, 22.192], [-0.01, 3.668, 23.781], [6.99, 2.195, 22.389], [1.737, 2.518, 24.204], [6.913, 3.198, 18.661], [9.09, 9.56, 17.24], [3.504, 0.817, 18.319], [8.762, 6.039, 20.541], [8.741, 7.769, 24.206], [6.952, 0.603, 18.551], [5.239, 10.21, 24.149], [6.984, 9.941, 20.144], [-0.01, 7.45, 22.389], [10.216, 10.068, 15.614], [8.33, 1.024, 16.6], [8.737, 10.211, 24.153], [3.327, 10.038, 19.924], [8.741, 1.082, 22.678], [3.49, 8.918, 23.777], [0.001, 10.067, 20.125], [1.739, 7.772, 24.207], [5.189, 0.945, 20.52], [1.519, 8.754, 20.167], [6.991, 10.168, 22.193], [3.489, 7.444, 22.391], [9.534, 2.574, 14.196], [10.224, 0.515, 18.378], [1.698, 0.737, 20.536], [5.249, 1.809, 18.584], [-0.011, 2.202, 22.386], [10.091, 1.634, 15.727], [2.169, 4.434, 15.351], [6.99, 7.445, 22.39], [8.736, 4.96, 24.15], [1.645, 7.297, 18.726], [8.654, 9.042, 19.422], [3.249, 6.05, 18.484], [5.24, 2.518, 24.203], [3.486, 4.917, 22.197], [0.08, 4.773, 20.118], [3.077, 8.735, 18.267], [6.987, 4.919, 22.195], [3.488, 2.195, 22.389], [5.237, 4.959, 24.153], [3.488, 3.666, 23.78], [8.741, 2.519, 24.206], [1.737, 1.084, 22.675], [5.339, 5.77, 20.516], [5.24, 7.769, 24.204], [6.99, 3.666, 23.778], [1.739, 4.961, 24.16], [1.679, 1.602, 15.628], [2.162, 9.633, 16.14], [2.137, 3.217, 17.488], [4.577, 9.085, 15.716], [2.187, 7.114, 15.907], [6.351, 10.534, 15.009], [5.223, 1.678, 13.212], [5.272, 7.583, 17.768], [5.373, 2.378, 16.591], [8.744, 0.903, 20.539], [7.75, 4.546, 15.608], [4.204, 4.513, 12.726], [8.879, 4.66, 13.492], [9.166, 6.264, 16.894], [10.443, 5.858, 14.982], [0.238, 8.366, 17.657], [4.312, 3.534, 18.968], [2.689, 2.716, 13.444], [4.521, 7.033, 14.428]]}, "run_times": ["melt and quench of 2 cells with the learned potential PET-MAD, 64 runs (163 atoms): 2,033 to 6,212 s each on 4 vCPUs (AMD EPYC, Intel Xeon).", "r²SCAN relaxation, 128 runs (163 atoms): 341 to 1,994 s each on 16 vCPUs (AMD EPYC, Intel Xeon).", "HSE06 single point, 4 runs (163 atoms): 802 to 1,280 s each on 16 vCPUs (AMD EPYC, Intel Xeon)."]}